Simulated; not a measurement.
{"formula": "Nb14WFe", "space_group": "P4/mmm", "property": "orbital make-up of the electronic states", "method": {"name": "r²SCAN, with Löwdin's projections of the states", "program": "our DFT code", "known_error": "In our tests on 61 crystals, our DFT code and VASP agreed within 0.05 eV on a centre and 1 point on a share nine times in ten, but another choice of orbitals often changes a share by 10 to 60% of itself, and typically moves a centre by 0.1 eV, or by 0.3 for an early metal's d and 0.7 for a metal's p."}, "notes": ["Our DFT code projects the states on free atoms' orbitals, made orthogonal by Löwdin's method, and our own script averages over energy, so counts and shares are approximate.", "A shell's centre is the mean energy of the middle 80% of its filled states, over all its element's atoms, and its marks are the means around their 10% and 90% points. Its count includes its share of the bonds, so a formally empty shell has one too.", "Energies are from the Fermi level, and states are counted down to −12 eV, or −17 for Nb 4d and W 5d. A shell may have gaps between its marks, so its centre is a mean and needn't be a level. Weight in a distant band can pull a mark far out, and the centre too.", "Densities of states are of both spins, and are converged to about 5%, except beside narrow peaks and in dips. Those at the Fermi level are averaged over about 0.1 eV, so beside a steep edge they take in its tail.", "The rest of the states lies in shells that aren't named, such as most elements' outer s, or in no orbital, as between the atoms. Most metals' empty p shells aren't projected on, so their neighbours' counts and shares take in part of that weight.", "These states are calculated without spin–orbit coupling, which would split W 5d.", "The remaining notes are on the crystal's structure and ground state.", "r²SCAN puts the magnetic metals Cr, Fe and Co too low in energy beside many of their compounds, so one that has been made can seem unstable, most of all where that element is among its competing phases.", "r²SCAN can give a metal moments that are too large, or that the real one lacks, and can choose the wrong order."], "structure": {"cell": {"a": 6.528, "c": 6.551}, "sites": [["Nb", "1a", 0, 0, 0], ["Nb", "1c", 0.5, 0.5, 0], ["Nb", "2e", 0, 0.5, 0.5], ["Nb", "2f", 0, 0.5, 0], ["Nb", "8r", 0.2505, 0.2505, 0.2551], ["W", "1b", 0, 0, 0.5], ["Fe", "1d", 0.5, 0.5, 0.5]], "relaxed_in": "r²SCAN", "starting_structure": "a calculated one from the Alexandria database"}, "values": {"filled_shells": {"Nb 4d": {"electrons_per_atom": 4.3, "centre_eV": -1.75, "lower_mark_eV": -3.5, "upper_mark_eV": -0.3}, "W 5d": {"electrons_per_atom": 4.9, "centre_eV": -1.98, "lower_mark_eV": -3.5, "upper_mark_eV": -0.5}, "Fe 3d": {"electrons_per_atom": 6.7, "centre_eV": -2.18, "lower_mark_eV": -3.4, "upper_mark_eV": -0.4}}, "states_at_the_fermi_level_per_eV_per_atom": 1.1, "mean_states_per_eV_per_atom_in_ranges_from_the_fermi_level": {"−1.5 to 0 eV": 1.42, "−0.3 to 0 eV": 1.37, "0 to 0.3 eV": 0.92, "0 to 1.5 eV": 0.64}, "shares_at_the_fermi_level_percent": {"Nb 4d": 75, "Fe 3d": 6, "W 5d": 4, "the rest": 14}, "states_at_the_fermi_level_per_eV_per_atom_of_its_element": {"Nb 4d": 0.94, "W 5d": 0.74, "Fe 3d": 1.1}}, "ground_state": {"method": "r²SCAN", "program": "our DFT code", "energy_above_hull_meV_per_atom": 27, "magnetic_order": "ferromagnetic"}, "notes_on_the_results": {"notes": ["Within 1.5 eV of the Fermi level the density of states, per eV and atom and averaged over about 0.1 eV, is highest (1.69) at −0.40 eV. Within 1.5 eV of the Fermi level it is lowest (0.47) at +1.40 eV."]}, "run_times": {"this_property": ["Our DFT code, r²SCAN single point with density of states (16 atoms, 6×6×6 k-mesh, 10×10×10 k-mesh for the density of states, spin-polarised): 71 s on 16 vCPUs (AMD EPYC)."]}}